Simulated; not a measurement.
{"formula": "Na2AsS2", "space_group": "C2/m", "property": "optical response and colour of a metal", "method": {"name": "r²SCAN", "program": "dft", "known_error": "In our tests on 21 metals, its reflectance near 633 nm missed the measured one by 4 percentage points in the median, but by 19 to 28 in copper, TiN and AuAl₂, and in an earlier test by 38 in VN."}, "notes": ["The spectrum is that of independent particles, without local fields or spin–orbit coupling. The free electrons' damping isn't calculated, but taken as 0.1 eV. The transitions between bands are smeared by 0.1 eV, and their lifetimes, which would smooth peaks and dips, are left out.", "A reflectance is a flat surface's at normal incidence, and the colour is that of its mirror reflection in daylight. They and ε are means over polarisations. The film is free-standing and has that mean ε, and the sunlight is AM1.5G. The sphere is far smaller than the wavelength, and a value for a range is a mean over photon energy. The dip is the lowest clear local minimum from 390 to 750 nm, and its place is only rough.", "The lowest plasmon is taken as the first energy at which ε₁ rises through zero with an ε₂ under 2, or under 5 if that zero is sharp. The strongest peak of energy loss can lie far higher."], "caution": "Some of these results are doubtful; see the notes after them.", "values": {"unscreened_plasma_energy_of_free_electrons_eV": 2.01, "least_unscreened_plasma_energy_over_polarisations_eV": 0.12, "polarisation_of_plasmon_and_onset": "in the direction in which the crystal conducts best", "lowest_plasmon_eV": 2.31, "interband_onset_eV": null, "width_of_clear_window_above_plasmon_eV": 0.35, "reflectance_percent": {"450 nm": 15, "550 nm": 27, "633 nm": 39, "650 nm": 39}, "permittivity_at_633_nm": {"ε1": 3.2, "ε2": 0.29}, "dip_in_reflectance": {"wavelength_nm": 510, "reflectance_percent": 13}, "interband_ε2": {"0.5 eV": 1.5, "0.75 eV": 0.29, "1 eV": 0.12, "1.25 eV": 0.07, "1.5 eV": 0.08, "2 eV": 0.25, "3 eV": 1.0, "5 eV": 4.1}, "colour_CIELAB": {"L*": 58, "a*": 16, "b*": 22, "C*": 27}, "sunlight_absorbed_by_an_opaque_piece_percent": 66, "daylight_through_a_10_nm_film_percent": 94, "width_of_hyperbolic_range_eV": 1.94, "absorption_of_a_small_sphere_in_water_um2_per_um3": {"400 to 700 nm": 11, "700 to 1350 nm": 13}, "mean_interband_ε2_from_800_to_2500_nm": 0.26}, "structure": {"cell": {"a": 14.156, "b": 5.371, "c": 6.613, "beta": 106.86}, "sites": [["Na", "4i", 0.0438, 0, 0.3025], ["Na", "4i", 0.3419, 0, 0.1126], ["As", "4i", 0.2599, 0, 0.5383], ["S", "4i", 0.1607, 0, 0.7529], ["S", "4i", 0.4113, 0, 0.7593]], "relaxed_in": "r²SCAN", "starting_structure": "a calculated one from the Alexandria database"}, "ground_state": {"method": "r²SCAN", "program": "dft", "energy_above_hull_meV_per_atom": 76, "magnetic_order": "none"}, "notes_on_the_results": {"notes": ["The free electrons' plasma energy is 2.01 eV (3.5 along b, 0.2 at 42° from c and 0.1 at 25° from a). The plasmon is given for light polarised in the direction in which the crystal conducts best. With the transitions between bands, the lowest plasmon lies at 2.31 eV, where that polarisation's ε₁ rises through zero and ε₂, with the free electrons' part, is 0.31.", "Up to 8 eV, the mean ε₂ of the transitions between bands has local peaks of 7.1 at 4.6 eV and 7.0 at 7.1 eV. For light polarised in the direction in which the crystal conducts best, the ε₂ of the transitions between bands is already over 1 at 0.3 eV, the lowest energy that is looked at, so no onset is given. But it falls under 1 higher up. Counting only energies below 5 eV, it stays there longest from 0.70 eV, and that stretch ends at 2.66 eV. It stays under 1 from the plasmon up to 2.66 eV, which is a clear window of 0.35 eV.", "At 633 nm, by axis, ε is −2.0 + 0.43i along b, 5.2 + 0.19i at 4° from c and 6.4 + 0.26i nearly perpendicular to the bc plane. Depending on the polarisation, the reflectance runs from 15 to 82%, a contrast of 67 points.", "Between 0.5 and 5 eV, a small sphere of it in water absorbs with its most prominent peak at 1.76 eV, where its cross-section for each volume is 138 μm² per μm³ and ε is −3.5 + 0.46i for the polarisation that absorbs most. The sphere's plasmon needs ε₁ near −3.5 and a small ε₂.", "From 0.3 eV, the lowest energy that is looked at, to 2.24 eV the crystal is hyperbolic: ε₁ is negative for one polarisation and positive for another, and in both larger in size than ε₂. The loss matters least at 1.34 eV, where ε is −9.4 + 0.58i along b and 5.9 + 0.03i nearly perpendicular to the bc plane. Its upper end is set by the negative ε₁, and just beyond it ε is −0.31 + 0.34i along b.", "Its free electrons move almost only along one direction. Such a metal often opens a gap by a Peierls distortion, which needs a larger cell or less symmetry than the relaxation allows.", "The remaining notes are on the crystal's structure and ground state.", "The ground state's bands, in r²SCAN, touch or overlap only slightly, and that functional can close a real gap."]}, "run_times": {"this_property": ["r²SCAN single point with independent-particle optics (10 atoms, 240 k-points, 120-point k-mesh for the optics, 113 bands, k·p interpolation between the k-points): 99 s on 4 vCPUs (Intel Xeon)."]}}